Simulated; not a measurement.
{"formula": "C14H14Mn2NO8P", "space_group": "P-1", "property": "magnetic ground state among collinear orders", "method": {"name": "r²SCAN+rVV10", "program": "dft", "known_error": "On insulators without a U in our tests, it told rightly whether a magnet has a net moment or is an antiferromagnet in 124 of 135, missed measured ordered moments by 0.4 μB on average, and gave an order to 9 of 22 that really have none. Its competing phases and elements may have used any of our builds. Put on one zero, their energies agreed within 0.13 meV per atom in nine of ten, but about one magnetic run in fifty ended in another state."}, "notes": ["In a crystal of molecules, the gap in r²SCAN+rVV10 was typically 35 to 45% narrower than by G₀W₀ in our tests."], "structure": {"cell": {"a": 6.512, "b": 9.431, "c": 15.026, "alpha": 104.06, "beta": 97, "gamma": 97.55}, "sites": [["N", "2i", 0.1304, 0.4636, 0.249], ["H", "2i", 0.0934, 0.2878, 0.3077], ["H", "2i", 0.1008, 0.442, 0.6104], ["H", "2i", 0.0881, 0.8333, 0.8122], ["H", "2i", 0.1108, 0.4091, 0.1061], ["H", "2i", 0.0958, 0.8386, 0.9298], ["H", "2i", 0.1247, 0.6112, 0.5775], ["H", "2i", 0.2226, 0.7103, 0.8596], ["H", "2i", 0.2354, 0.6086, 0.6903], ["H", "2i", 0.2801, 0.4017, 0.4607], ["H", "2i", 0.3268, 0.216, 0.2119], ["H", "2i", 0.3036, 0.1983, 0.0912], ["H", "2i", 0.2982, 0.5816, 0.444], ["H", "2i", 0.4379, 0.4515, 0.3818], ["H", "2i", 0.4529, 0.3594, 0.1704], ["Mn", "2i", 0.2505, 0.8515, 0.3454], ["Mn", "2i", 0.2967, 0.7364, 0.1497], ["C", "2i", 0.0101, 0.9147, 0.3051], ["C", "2i", 0.0498, 0.793, 0.1109], ["C", "2i", 0.1028, 0.4076, 0.3324], ["C", "2i", 0.0844, 0.7641, 0.8607], ["C", "2i", 0.1163, 0.3483, 0.1592], ["C", "2i", 0.1025, 0.5612, 0.6346], ["C", "2i", 0.1608, 0.857, 0.4534], ["C", "2i", 0.2918, 0.465, 0.4091], ["C", "2i", 0.275, 0.6071, 0.0404], ["C", "2i", 0.3118, 0.2766, 0.1587], ["C", "2i", 0.3919, 0.0342, 0.3539], ["C", "2i", 0.4473, 0.9013, 0.1332], ["C", "2i", 0.4652, 0.3263, 0.8101], ["C", "2i", 0.4965, 0.8023, 0.3902], ["P", "2i", 0.1668, 0.6375, 0.2491], ["O", "2i", 0.1036, 0.1749, 0.9181], ["O", "2i", 0.1008, 0.8577, 0.5225], ["O", "2i", 0.1374, 0.0393, 0.7161], ["O", "2i", 0.2603, 0.5209, 0.9697], ["O", "2i", 0.3188, 0.3702, 0.7843], ["O", "2i", 0.3481, 0.2249, 0.5788], ["O", "2i", 0.4593, -0.0044, 0.8794], ["O", "2i", 0.4797, 0.1505, 0.3588]], "relaxed_in": "r²SCAN+rVV10", "starting_structure": "a measured one from the Crystallography Open Database"}, "values": {"magnetic_order": "none", "kind_of_order_is_decided_in_this_method": true, "net_moment_μB_per_formula_unit": 0.0}, "ground_state": {"method": "r²SCAN+rVV10", "program": "dft", "energy_above_hull_meV_per_atom": 367}, "notes_on_the_results": {"notes": ["Its volume ends 6% smaller than in the measured structure from which it began. The calculation leaves out thermal and zero-point expansion.", "No moments survive from a start with parallel spins."]}}